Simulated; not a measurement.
{"formula": "Co2P", "space_group": "Pnma", "property": "optical response and colour of a metal", "method": {"name": "r²SCAN", "program": "dft", "known_error": "In our tests on 21 metals, its reflectance near 633 nm missed the measured one by 4 percentage points in the median, but by 19 to 28 in copper, TiN and AuAl₂, and in an earlier test by 38 in VN."}, "notes": ["The spectrum is that of independent particles, without local fields or spin–orbit coupling. The free electrons' damping isn't calculated, but taken as 0.1 eV. The transitions between bands are smeared by 0.1 eV, and their lifetimes, which would smooth peaks and dips, are left out.", "A reflectance is a flat surface's at normal incidence, and the colour is that of its mirror reflection in daylight. They and ε are means over polarisations. The film is free-standing and has that mean ε, and the sunlight is AM1.5G. The sphere is far smaller than the wavelength, and a value for a range is a mean over photon energy.", "These are the figures of the magnetic order that is given, and can change much with that order. The plasma energy and colour can be far off if the moments are false. Its magnetic order, with its orbitals, has less symmetry than the structure, and so adds to any difference between polarisations. Domains, or warmth, would average that part out.", "The remaining notes are on the crystal's structure and ground state.", "A real form can lie above another if it is made at high pressure or temperature. DFT can also misrank two forms, as r²SCAN puts rutile above anatase, and hcp Co above bcc.", "r²SCAN puts the magnetic metals Cr, Fe and Co too low in energy beside many of their compounds, so one that has been made can seem unstable, most of all where that element is among its competing phases.", "r²SCAN can give a metal moments that are too large, or that the real one lacks, and can choose the wrong order."], "caution": "Some of these results are doubtful; see the notes after them.", "structure": {"cell": {"a": 5.738, "b": 3.455, "c": 6.435}, "sites": [["Co", "4c", 0.0373, 0.25, 0.1673], ["Co", "4c", 0.1397, 0.25, 0.5656], ["P", "4c", 0.2596, 0.25, 0.878]], "relaxed_in": "r²SCAN", "starting_structure": "a measured one from the Crystallography Open Database"}, "values": {"unscreened_plasma_energy_of_free_electrons_eV": null, "polarisation_of_plasmon_and_onset": "none, as they are those of the mean ε", "lowest_plasmon_eV": null, "interband_onset_eV": null, "reflectance_percent": {"450 nm": 49, "550 nm": 51, "633 nm": 52, "650 nm": 52}, "permittivity_at_633_nm": {"ε1": 7.5, "ε2": 22}, "interband_ε2": {"0.5 eV": 38, "0.75 eV": 38, "1 eV": 34, "1.25 eV": 27, "1.5 eV": 26, "2 eV": 22, "3 eV": 17, "5 eV": 8.1}, "colour_CIELAB": {"L*": 77, "a*": -1, "b*": 1, "C*": 1}, "sunlight_absorbed_by_an_opaque_piece_percent": 47, "daylight_through_a_10_nm_film_percent": 20, "width_of_hyperbolic_range_eV": null, "absorption_of_a_small_sphere_in_water_um2_per_um3": {"400 to 700 nm": 12, "700 to 1350 nm": 3.9}, "mean_interband_ε2_from_800_to_2500_nm": 33}, "ground_state": {"method": "r²SCAN", "program": "dft", "energy_above_hull_meV_per_atom": 50, "magnetic_order": "antiferromagnetic"}, "notes_on_the_results": {"notes": ["In this method it is a semimetal, whose few free carriers depend on how the Fermi level is smeared. Their plasma energy comes out about 0.9 eV, which is too rough to count as a value, and the plasmon gets none either.", "The mean ε₂ of the transitions between bands is already over 1 at 0.3 eV, the lowest energy that is looked at, so no onset is given.", "At 633 nm, depending on the polarisation, it reflects 52% along a, 49% along b and 54% along c, a contrast of 5 points.", "The absorption of a small sphere of it in water has no strong, clear peak between 0.5 and 5 eV, but rises to 49 μm² per μm³ by 5 eV. The sphere's plasmon needs ε₁ near −3.5 and a small ε₂.", "From 3.77 eV to 4.59 eV, ε₁ is negative for one polarisation and positive for another, and that is the widest of several such stretches. But to count as hyperbolic it has to be larger in size than ε₂ in both, and no such range is 0.05 eV wide. Within that stretch it comes nearest at 4.24 eV, where ε is −0.47 + 9.3i along a, 1.1 + 11i along b and 0.18 + 11i along c.", "The order of its spins splits polarisations that the structure makes alike, so its contrast between polarisations and any hyperbolic range may owe something to that order, and aren't given as values.", "The remaining notes are on the crystal's structure and ground state.", "The crystal lies 50 meV per atom above another structure of this formula, one built by analogy with a form of Rh₂P, in space group Fm-3m.", "In its magnetic order, a distortion shifts atoms by up to 0.01 Å, which is averaged out in the structure that is given."]}, "run_times": {"this_property": ["r²SCAN single point with independent-particle optics (24 atoms, 350 k-points, 165 empty bands, spin-polarised): 6.8 h on 16 vCPUs (Intel Xeon)."]}}